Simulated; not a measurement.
{"material": "Ta on AlN(10-10)", "family": "contacts to nitride semiconductors", "design": {"semiconductor": "AlN", "face": "(10-10)", "contact": "Ta"}, "name": "Ta on AlN(10-10)", "semiconductor": "AlN", "semiconductor_face": "(10-10)", "contact": "Ta", "contact_structure": "bcc", "contact_space_group": "Im-3m", "spin": "none, so any magnetic order is left out", "terminating_element": null, "segregated_element": null, "method": "Periodic cells of alternating semiconductor and contact, each with two interfaces and its own orientation of the contact, which takes the strain. The learned potential PET-MAD chose each cell's endings and arrangement. Our DFT code then relaxed all but the semiconductor's middle in r²SCAN (PAW, 480 eV). A barrier joins r²SCAN's Fermi level to the bulk's HSE06 band edges through the electrostatic potential in that middle, with spin–orbit coupling in the valence edge. It and the interface energy are means of the cell's two interfaces. The interface energy is against the bulk semiconductor and the strained contact, whose strain energy is the learned potential's, at the chemical potentials given, which are in the middle of any range that is left free, and against the pure element for any added atoms. That with no reservoir has each cell at the potentials that favour it least, of those that the two crystals allow. A relaxation has settled once its forces are under 0.12 eV/Å and the next step promises under 0.03 eV, or once they are under 0.35 eV/Å and two steps have gained under 0.03 eV.", "check_against_measurements": {"summary": "This method failed its comparison with measurements on such contacts. Against published electron barriers of 13 contacts on GaN and AlN, it was 1.16 eV off (root mean square), though studies of n-type and p-type layers differ by more than that among themselves. Within one study, the difference between two contacts was 1.00 eV off, which is worse than the 0.42 eV of predicting none. AlGaN₂, BN, most compounds and interface energies are unchecked. That comparison came before the search was made to favour stoichiometric faces, and a rerun of most of its cases was still worse than predicting none. The calculated gaps of GaN and AlN are 3.15 and 5.61 eV, against a measured 3.43 (Liu et al., MRS Proceedings) and 6.02 (Physical Review B 82, 075208, 2010). So these values are this method's, and aren't known to be a real contact's.", "properties": {}}, "notes": ["every interface is clean and at 0 K; the search lets the outer 3 to 4 Å of each crystal mix, which for a reactive metal can take up most or all of the contact, as that may be only 11 Å thick", "the search is short and can miss the lowest arrangement, and the barriers have no image lowering or band bending", "the k-mesh is shifted to leave out the zone's centre, so states at a band's very edge aren't sampled; a negative barrier means that the Fermi level lies in the band, and its size is rough", "VASP supplied the band edges' small steps from the k-mesh to the true extrema, and the spin–orbit shift", "in choosing the cells, any more or less N than a stoichiometric face has was priced at whichever end of the semiconductor's range of chemical potentials favours it least"], "electron_barrier_eV": 2.46, "hole_barrier_eV": 3.15, "hse06_band_gap_eV": 5.61, "interface_energy_J_per_m2": 2.08, "interface_energy_with_no_reservoir_J_per_m2": 2.08, "values_are": "means over the cells", "cells_without_a_result": 0, "barrier_standard_error_eV": 0.14, "barrier_standard_error_is": "from the 0.27 eV by which such a contact's cells usually scatter", "chemical_potentials_against_the_elements_eV": {"Al": -1.63, "N": -1.63, "Ta": 0.0}, "cells": [{"contact_face": "(110)", "contact_strains_percent": [6.4, -6.0], "area_angstrom2": 30.9, "formula": "Al36N36Ta24", "electron_barrier_eV": 2.52, "hole_barrier_eV": 3.09, "interface_energy_J_per_m2": 1.89, "k_mesh": [6, 6, 1], "largest_force_eV_per_angstrom": 0.077, "relaxation_settled": true, "thickest_mixed_layer_angstrom": 0.0, "contact_atoms": 24, "contact_atoms_over_3.6_angstrom_from_the_semiconductors": 16, "structure_from_the_learned_potential": {"lattice_angstrom": [[3.106, 4.974, 0.0], [-3.106, 4.974, 0.0], [1.551, 0.007, 38.861]], "species": ["Ta", "Ta", "Ta", "Ta", "Ta", "Ta", "Ta", "Ta", "Al", "Al", "N", "N", "N", "N", "Al", "Al", "N", "N", "Al", "Al", "N", "N", "Al", "Al", "Al", "N", "Al", "N", "Al", "N", "Al", "N", "Al", "N", "Al", "N", "Al", "N", "Al", "N", "Al", "N", "Al", "N", "Al", "N", "Al", "N", "Al", "N", "Al", "N", "Al", "N", "Al", "N", "Al", "N", "Al", "N", "Al", "N", "Al", "N", "Al", "Al", "N", "N", "Al", "N", "Al", "N", "Al", "Al", "N", "N", "N", "N", "Al", "Al", "Ta", "Ta", "Ta", "Ta", "Ta", "Ta", "Ta", "Ta", "Ta", "Ta", "Ta", "Ta", "Ta", "Ta", "Ta", "Ta"], "cartesian_positions_angstrom": [[0.0, 5.481, -15.897], [0.0, 0.508, -15.897], [-1.552, 2.995, -15.829], [1.554, 2.995, -15.829], [1.552, 5.495, -13.683], [-1.553, 5.495, -13.683], [-0.001, 2.988, -13.23], [-0.001, 7.962, -13.23], [-0.002, 5.019, -11.215], [-0.002, 9.992, -11.215], [-0.0, 3.111, -11.181], [-0.0, 8.085, -11.181], [1.551, 5.59, -10.32], [-1.555, 5.59, -10.32], [1.552, 7.479, -10.312], [-1.554, 7.479, -10.312], [1.552, 3.085, -8.529], [-1.554, 3.085, -8.529], [-1.554, 4.979, -8.502], [1.552, 4.979, -8.502], [-0.001, 0.6, -7.629], [-0.001, 5.574, -7.629], [-0.001, 7.472, -7.617], [-0.001, 2.498, -7.617], [0.0, 4.987, -5.82], [-0.0, 3.088, -5.836], [0.0, 0.013, -5.82], [-0.0, 8.062, -5.836], [-1.553, 2.501, -4.931], [1.553, 5.576, -4.931], [1.553, 2.501, -4.931], [-1.553, 5.576, -4.931], [1.553, 4.988, -3.138], [1.553, 3.089, -3.138], [-1.553, 4.988, -3.138], [-1.553, 3.089, -3.138], [0.0, 2.501, -2.242], [0.0, 0.602, -2.242], [0.0, 7.475, -2.242], [0.0, 5.576, -2.242], [0.0, 0.014, -0.448], [0.0, 8.062, -0.448], [0.0, 4.988, -0.448], [0.0, 3.089, -0.448], [1.553, 2.501, 0.448], [-1.553, 5.576, 0.448], [-1.553, 2.501, 0.448], [1.553, 5.576, 0.448], [-1.553, 4.988, 2.242], [-1.553, 3.089, 2.242], [1.553, 4.988, 2.242], [1.553, 3.089, 2.242], [0.0, 7.475, 3.138], [0.0, 5.576, 3.138], [0.0, 2.501, 3.138], [0.0, 0.602, 3.138], [0.0, 4.988, 4.931], [0.0, 3.089, 4.931], [0.0, 0.014, 4.931], [0.0, 8.062, 4.931], [-1.553, 2.501, 5.82], [1.553, 5.576, 5.836], [1.553, 2.501, 5.82], [-1.553, 5.576, 5.836], [-1.552, 4.986, 7.617], [1.554, 4.986, 7.617], [-1.552, 3.088, 7.628], [1.554, 3.088, 7.628], [0.002, 2.494, 8.501], [0.0, 0.6, 8.53], [0.002, 7.468, 8.501], [0.0, 5.574, 8.53], [0.002, 4.993, 10.312], [0.002, 9.967, 10.312], [0.002, 3.105, 10.319], [0.002, 8.078, 10.319], [-1.552, 5.6, 11.183], [1.554, 5.6, 11.182], [-1.552, 7.51, 11.216], [1.554, 7.51, 11.216], [-1.552, 5.475, 13.23], [1.554, 5.475, 13.23], [-0.001, 3.009, 13.688], [-0.001, 7.982, 13.688], [0.0, 0.515, 15.835], [0.0, 5.489, 15.835], [-1.552, 3.003, 15.902], [1.554, 3.003, 15.902], [0.002, 7.981, 18.246], [-1.551, 5.494, 18.227], [1.555, 5.494, 18.227], [0.002, 3.008, 18.246], [1.554, 3.007, 20.638], [0.001, 0.52, 20.62], [0.001, 5.493, 20.62], [-1.552, 3.007, 20.638]]}, "structure_relaxed_in_r2scan": {"lattice_angstrom": [[3.106, 4.974, 0.0], [-3.106, 4.974, 0.0], [1.553, -0.012, 38.785]], "species": ["Ta", "Ta", "Ta", "Ta", "Ta", "Ta", "Ta", "Ta", "Al", "Al", "N", "N", "N", "N", "Al", "Al", "N", "N", "Al", "Al", "N", "N", "Al", "Al", "Al", "N", "Al", "N", "Al", "N", "Al", "N", "Al", "N", "Al", "N", "Al", "N", "Al", "N", "Al", "N", "Al", "N", "Al", "N", "Al", "N", "Al", "N", "Al", "N", "Al", "N", "Al", "N", "Al", "N", "Al", "N", "Al", "N", "Al", "N", "Al", "Al", "N", "N", "Al", "N", "Al", "N", "Al", "Al", "N", "N", "N", "N", "Al", "Al", "Ta", "Ta", "Ta", "Ta", "Ta", "Ta", "Ta", "Ta", "Ta", "Ta", "Ta", "Ta", "Ta", "Ta", "Ta", "Ta"], "cartesian_positions_angstrom": [[0.0, 5.517, -15.902], [0.0, 0.543, -15.902], [-1.553, 3.03, -15.827], [1.553, 3.03, -15.827], [1.553, 5.518, -13.698], [-1.553, 5.518, -13.698], [-0.0, 2.996, -13.212], [-0.0, 7.969, -13.212], [-0.0, 5.048, -11.246], [-0.0, 10.022, -11.246], [-0.0, 3.124, -11.168], [-0.0, 8.097, -11.168], [1.553, 5.6, -10.304], [-1.553, 5.6, -10.304], [1.553, 7.479, -10.319], [-1.553, 7.479, -10.319], [1.553, 3.091, -8.518], [-1.553, 3.091, -8.518], [-1.553, 4.986, -8.52], [1.553, 4.986, -8.52], [-0.0, 0.602, -7.622], [-0.0, 5.576, -7.622], [-0.0, 7.475, -7.625], [-0.0, 2.501, -7.625], [-0.0, 4.988, -5.83], [-0.0, 3.089, -5.828], [-0.0, 0.014, -5.83], [-0.0, 8.062, -5.828], [-1.553, 2.501, -4.931], [1.553, 5.576, -4.931], [1.553, 2.501, -4.931], [-1.553, 5.576, -4.931], [1.553, 4.988, -3.138], [1.553, 3.089, -3.138], [-1.553, 4.988, -3.138], [-1.553, 3.089, -3.138], [0.0, 2.501, -2.242], [0.0, 0.602, -2.242], [0.0, 7.475, -2.242], [0.0, 5.576, -2.242], [0.0, 0.014, -0.448], [0.0, 8.062, -0.448], [0.0, 4.988, -0.448], [0.0, 3.089, -0.448], [1.553, 2.501, 0.448], [-1.553, 5.576, 0.448], [-1.553, 2.501, 0.448], [1.553, 5.576, 0.448], [-1.553, 4.988, 2.242], [-1.553, 3.089, 2.242], [1.553, 4.988, 2.242], [1.553, 3.089, 2.242], [0.0, 7.475, 3.138], [0.0, 5.576, 3.138], [0.0, 2.501, 3.138], [0.0, 0.602, 3.138], [0.0, 4.988, 4.931], [0.0, 3.089, 4.931], [0.0, 0.014, 4.931], [0.0, 8.062, 4.931], [-1.553, 2.5, 5.831], [1.553, 5.574, 5.829], [1.553, 2.5, 5.831], [-1.553, 5.574, 5.829], [-1.553, 4.986, 7.626], [1.553, 4.986, 7.626], [-1.553, 3.086, 7.624], [1.553, 3.086, 7.624], [0.0, 2.496, 8.522], [0.0, 0.601, 8.52], [0.0, 7.47, 8.522], [0.0, 5.575, 8.52], [0.0, 4.988, 10.32], [0.0, 9.962, 10.32], [0.0, 3.11, 10.307], [0.0, 8.083, 10.307], [-1.553, 5.606, 11.171], [1.553, 5.606, 11.171], [-1.553, 7.531, 11.249], [1.553, 7.531, 11.249], [-1.552, 5.478, 13.215], [1.553, 5.478, 13.215], [0.0, 3.026, 13.702], [0.0, 7.999, 13.702], [0.0, 0.535, 15.831], [0.0, 5.509, 15.831], [-1.552, 3.021, 15.906], [1.553, 3.021, 15.906], [0.0, 7.996, 18.216], [-1.552, 5.511, 18.218], [1.554, 5.511, 18.218], [0.0, 3.023, 18.216], [1.553, 3.023, 20.572], [0.0, 0.535, 20.574], [0.0, 5.508, 20.574], [-1.552, 3.023, 20.572]]}}, {"contact_face": "(110)", "contact_strains_percent": [2.7, -2.6], "area_angstrom2": 61.8, "formula": "Al73N73Ta47", "electron_barrier_eV": 2.61, "hole_barrier_eV": 3.0, "interface_energy_J_per_m2": 2.03, "k_mesh": [4, 4, 1], "largest_force_eV_per_angstrom": 0.088, "relaxation_settled": true, "thickest_mixed_layer_angstrom": 0.5, "contact_atoms": 47, "contact_atoms_over_3.6_angstrom_from_the_semiconductors": 28, "structure_from_the_learned_potential": {"lattice_angstrom": [[3.106, 4.974, 0.0], [-9.318, 4.974, 0.0], [3.977, -0.953, 38.827]], "species": ["Ta", "Ta", "Ta", "Ta", "Ta", "Ta", "Ta", "Ta", "Ta", "Ta", "Ta", "Ta", "Ta", "Ta", "Ta", "Ta", "Al", "Al", "Al", "Al", "N", "N", "N", "N", "N", "N", "N", "Al", "N", "Al", "Al", "Al", "N", "Al", "N", "Al", "Al", "N", "N", "Al", "N", "N", "N", "N", "Al", "Al", "Al", "Al", "Al", "N", "Al", "N", "Al", "N", "Al", "N", "Al", "N", "Al", "N", "Al", "N", "Al", "N", "Al", "N", "Al", "N", "Al", "N", "Al", "N", "Al", "N", "Al", "N", "Al", "N", "Al", "N", "Al", "N", "Al", "N", "Al", "N", "Al", "N", "Al", "N", "Al", "N", "Al", "N", "Al", "N", "Al", "N", "Al", "N", "Al", "N", "Al", "N", "Al", "N", "Al", "N", "Al", "N", "Al", "N", "Al", "N", "Al", "N", "Al", "N", "Al", "N", "Al", "N", "Al", "N", "Al", "N", "Al", "N", "Al", "Al", "Al", "Al", "N", "N", "N", "N", "Al", "N", "Al", "Al", "Al", "N", "N", "N", "Al", "Al", "N", "N", "Al", "Al", "N", "N", "Al", "N", "N", "N", "N", "Al", "Al", "Al", "N", "Ta", "Ta", "Ta", "Ta", "Ta", "Ta", "Ta", "Al", "Ta", "Ta", "Ta", "Ta", "Ta", "Ta", "Ta", "Ta", "Ta", "Ta", "Ta", "Ta", "Ta", "Ta", "Ta", "Ta", "Ta", "Ta", "Ta", "Ta", "Ta", "Ta", "Ta", "Ta"], "cartesian_positions_angstrom": [[-5.856, 6.212, -15.977], [-0.341, 4.729, -15.988], [0.711, 1.754, -15.926], [2.405, 4.224, -15.914], [-2.002, 2.269, -15.908], [-3.095, 5.459, -15.924], [-4.194, 8.674, -15.871], [-4.655, 2.977, -15.846], [-4.792, 5.263, -13.746], [-7.829, 5.378, -13.732], [1.61, 5.601, -13.726], [-1.418, 5.683, -13.736], [0.073, 3.064, -13.245], [-6.262, 7.857, -13.23], [-2.989, 3.131, -13.201], [-3.226, 7.784, -13.176], [-6.224, 9.96, -11.248], [0.012, 5.05, -11.232], [-6.232, 4.98, -11.231], [-3.103, 5.096, -11.214], [0.016, 3.142, -11.196], [-6.228, 8.044, -11.187], [-3.085, 3.18, -11.174], [-3.121, 8.031, -11.159], [1.564, 5.608, -10.331], [-7.784, 5.558, -10.329], [-1.531, 5.621, -10.318], [-1.535, 2.526, -10.32], [-4.687, 5.566, -10.312], [-7.778, 7.45, -10.314], [-4.636, 2.531, -10.304], [-4.688, 7.451, -10.291], [1.55, 3.082, -8.539], [1.554, 4.982, -8.514], [-1.548, 3.095, -8.535], [-1.547, 4.991, -8.506], [-7.772, 4.97, -8.504], [-4.656, 3.088, -8.521], [-4.667, 8.05, -8.522], [-4.664, 4.977, -8.494], [-3.105, 5.574, -7.63], [-0.003, 0.6, -7.631], [0.007, 5.577, -7.63], [-6.221, 5.569, -7.628], [-3.099, 2.502, -7.617], [-0.001, 2.499, -7.619], [-3.106, 7.47, -7.615], [-6.22, 7.467, -7.613], [-3.105, 4.987, -5.82], [-3.105, 3.089, -5.836], [0.002, 4.988, -5.822], [0.0, 3.089, -5.838], [-6.213, 4.986, -5.818], [-3.106, 8.061, -5.835], [-0.001, 0.014, -5.821], [-6.214, 8.062, -5.836], [-4.659, 2.501, -4.931], [-1.553, 5.576, -4.931], [-1.553, 2.501, -4.931], [1.553, 5.576, -4.931], [-4.659, 7.475, -4.931], [-4.659, 5.576, -4.931], [1.553, 2.501, -4.931], [-7.765, 5.576, -4.931], [-1.553, 4.988, -3.138], [-1.553, 3.089, -3.138], [1.553, 4.988, -3.138], [1.553, 3.089, -3.138], [-4.659, 4.988, -3.138], [-4.659, 3.089, -3.138], [-7.765, 4.988, -3.138], [-4.659, 8.062, -3.138], [-3.106, 2.501, -2.242], [0.0, 5.576, -2.242], [0.0, 2.501, -2.242], [0.0, 0.602, -2.242], [-3.106, 7.475, -2.242], [-3.106, 5.576, -2.242], [-6.212, 7.475, -2.242], [-6.212, 5.576, -2.242], [0.0, 4.988, -0.448], [0.0, 3.089, -0.448], [0.0, 0.014, -0.448], [-6.212, 8.062, -0.448], [-3.106, 4.988, -0.448], [-3.106, 3.089, -0.448], [-6.212, 4.988, -0.448], [-3.106, 8.062, -0.448], [-1.553, 2.501, 0.448], [1.553, 5.576, 0.448], [1.553, 2.501, 0.448], [-7.765, 5.576, 0.448], [-4.659, 2.501, 0.448], [-1.553, 5.576, 0.448], [-4.659, 7.475, 0.448], [-4.659, 5.576, 0.448], [1.553, 4.988, 2.242], [1.553, 3.089, 2.242], [-7.765, 4.988, 2.242], [-4.659, 8.062, 2.242], [-1.553, 4.988, 2.242], [-1.553, 3.089, 2.242], [-4.659, 4.988, 2.242], [-4.659, 3.089, 2.242], [0.0, 2.501, 3.138], [0.0, 0.602, 3.138], [-6.212, 7.475, 3.138], [-6.212, 5.576, 3.138], [-3.106, 2.501, 3.138], [0.0, 5.576, 3.138], [-3.106, 7.475, 3.138], [-3.106, 5.576, 3.138], [0.0, 0.014, 4.931], [-6.212, 8.062, 4.931], [-6.212, 4.988, 4.931], [-3.106, 8.062, 4.931], [0.0, 4.988, 4.931], [0.0, 3.089, 4.931], [-3.106, 4.988, 4.931], [-3.106, 3.089, 4.931], [1.554, 2.502, 5.821], [-7.764, 5.578, 5.84], [-4.657, 7.476, 5.82], [-4.66, 5.578, 5.84], [-1.555, 2.497, 5.814], [1.554, 5.573, 5.838], [-4.659, 2.502, 5.817], [-1.555, 5.577, 5.833], [-1.561, 4.978, 7.605], [1.558, 4.982, 7.619], [-4.661, 4.989, 7.62], [-7.756, 4.995, 7.623], [-1.562, 3.08, 7.623], [-4.659, 3.089, 7.625], [-4.648, 8.068, 7.63], [1.556, 3.086, 7.638], [-0.012, 2.488, 8.488], [-0.007, 5.559, 8.514], [-3.113, 2.478, 8.492], [-6.196, 7.485, 8.506], [-3.098, 7.469, 8.504], [0.004, 0.601, 8.536], [-3.105, 5.567, 8.533], [-6.208, 5.591, 8.544], [-0.04, 4.959, 10.275], [-3.112, 4.947, 10.304], [-0.054, 3.068, 10.313], [-3.078, 8.109, 10.31], [-9.278, 5.035, 10.329], [-6.195, 5.027, 10.335], [-6.167, 8.123, 10.333], [-3.122, 3.052, 10.321], [1.547, 2.624, 11.135], [-4.625, 5.63, 11.169], [-1.57, 5.547, 11.176], [1.527, 5.486, 11.188], [-7.741, 5.718, 11.21], [-4.599, 7.524, 11.205], [-1.599, 2.441, 11.231], [-1.564, 7.462, 11.235], [1.459, 2.991, 13.074], [-4.593, 5.572, 13.225], [1.247, 5.101, 13.224], [-1.594, 5.374, 13.225], [-7.489, 5.765, 13.284], [-5.81, 8.289, 13.68], [-2.978, 8.095, 13.706], [-3.197, 2.898, 13.725], [-0.444, 2.588, 13.74], [-0.083, 0.469, 15.697], [1.461, 2.957, 15.757], [0.361, 6.159, 15.862], [-6.758, 4.683, 15.87], [-2.338, 6.678, 15.91], [-3.994, 4.2, 15.918], [-5.129, 7.162, 15.915], [-1.248, 3.737, 15.958], [-7.304, 6.355, 18.151], [-5.757, 8.843, 18.18], [0.891, 4.525, 18.162], [-1.822, 5.174, 18.263], [-4.574, 5.736, 18.229], [-0.644, 2.038, 18.168], [-3.351, 2.677, 18.247], [-3.013, 8.227, 18.23], [1.46, 2.922, 20.552], [-0.121, 0.459, 20.549], [0.309, 6.101, 20.59], [-2.415, 6.718, 20.56], [-5.149, 7.286, 20.537], [-1.222, 3.59, 20.581], [-3.96, 4.222, 20.585], [-6.719, 4.813, 20.553]]}, "structure_relaxed_in_r2scan": {"lattice_angstrom": [[3.106, 4.974, 0.0], [-9.318, 4.974, 0.0], [4.011, -0.932, 38.837]], "species": ["Ta", "Ta", "Ta", "Ta", "Ta", "Ta", "Ta", "Ta", "Ta", "Ta", "Ta", "Ta", "Ta", "Ta", "Ta", "Ta", "Al", "Al", "Al", "Al", "N", "N", "N", "N", "N", "N", "N", "Al", "N", "Al", "Al", "Al", "N", "Al", "N", "Al", "Al", "N", "N", "Al", "N", "N", "N", "N", "Al", "Al", "Al", "Al", "Al", "N", "Al", "N", "Al", "N", "Al", "N", "Al", "N", "Al", "N", "Al", "N", "Al", "N", "Al", "N", "Al", "N", "Al", "N", "Al", "N", "Al", "N", "Al", "N", "Al", "N", "Al", "N", "Al", "N", "Al", "N", "Al", "N", "Al", "N", "Al", "N", "Al", "N", "Al", "N", "Al", "N", "Al", "N", "Al", "N", "Al", "N", "Al", "N", "Al", "N", "Al", "N", "Al", "N", "Al", "N", "Al", "N", "Al", "N", "Al", "N", "Al", "N", "Al", "N", "Al", "N", "Al", "N", "Al", "N", "Al", "Al", "Al", "Al", "N", "N", "N", "N", "Al", "N", "Al", "Al", "Al", "N", "N", "N", "Al", "Al", "N", "N", "Al", "Al", "N", "N", "Al", "N", "N", "N", "N", "Al", "Al", "Al", "N", "Ta", "Ta", "Ta", "Ta", "Ta", "Ta", "Ta", "Al", "Ta", "Ta", "Ta", "Ta", "Ta", "Ta", "Ta", "Ta", "Ta", "Ta", "Ta", "Ta", "Ta", "Ta", "Ta", "Ta", "Ta", "Ta", "Ta", "Ta", "Ta", "Ta", "Ta", "Ta"], "cartesian_positions_angstrom": [[-5.859, 6.233, -15.981], [-0.356, 4.729, -15.99], [0.707, 1.764, -15.924], [2.373, 4.229, -15.892], [-2.009, 2.281, -15.907], [-3.092, 5.478, -15.929], [-4.22, 8.671, -15.852], [-4.662, 2.994, -15.818], [-4.772, 5.296, -13.75], [-7.825, 5.408, -13.724], [1.616, 5.633, -13.722], [-1.432, 5.724, -13.755], [0.09, 3.05, -13.223], [-6.271, 7.879, -13.208], [-2.952, 3.138, -13.183], [-3.262, 7.819, -13.158], [-6.223, 9.986, -11.258], [0.016, 5.069, -11.252], [-6.236, 5.008, -11.249], [-3.1, 5.12, -11.25], [0.015, 3.15, -11.18], [-6.224, 8.061, -11.168], [-3.089, 3.177, -11.164], [-3.118, 8.05, -11.143], [1.564, 5.619, -10.309], [-7.781, 5.574, -10.306], [-1.531, 5.633, -10.306], [-1.534, 2.526, -10.331], [-4.681, 5.577, -10.3], [-7.776, 7.456, -10.324], [-4.637, 2.536, -10.311], [-4.686, 7.455, -10.298], [1.552, 3.089, -8.526], [1.555, 4.989, -8.528], [-1.548, 3.102, -8.525], [-1.546, 4.998, -8.526], [-7.77, 4.978, -8.518], [-4.655, 3.095, -8.507], [-4.664, 8.056, -8.509], [-4.662, 4.984, -8.512], [-3.104, 5.577, -7.625], [-0.002, 0.603, -7.622], [0.006, 5.58, -7.623], [-6.218, 5.573, -7.62], [-3.098, 2.507, -7.625], [-0.001, 2.504, -7.628], [-3.104, 7.475, -7.622], [-6.219, 7.472, -7.621], [-3.105, 4.988, -5.831], [-3.104, 3.09, -5.826], [0.001, 4.989, -5.832], [0.0, 3.089, -5.829], [-6.213, 4.987, -5.828], [-3.106, 8.062, -5.825], [-0.001, 0.015, -5.831], [-6.213, 8.063, -5.826], [-4.659, 2.501, -4.931], [-1.553, 5.576, -4.931], [-1.553, 2.501, -4.931], [1.553, 5.576, -4.931], [-4.659, 7.475, -4.931], [-4.659, 5.576, -4.931], [1.553, 2.501, -4.931], [-7.765, 5.576, -4.931], [-1.553, 4.988, -3.138], [-1.553, 3.089, -3.138], [1.553, 4.988, -3.138], [1.553, 3.089, -3.138], [-4.659, 4.988, -3.138], [-4.659, 3.089, -3.138], [-7.765, 4.988, -3.138], [-4.659, 8.062, -3.138], [-3.106, 2.501, -2.242], [0.0, 5.576, -2.242], [0.0, 2.501, -2.242], [0.0, 0.602, -2.242], [-3.106, 7.475, -2.242], [-3.106, 5.576, -2.242], [-6.212, 7.475, -2.242], [-6.212, 5.576, -2.242], [0.0, 4.988, -0.448], [0.0, 3.089, -0.448], [0.0, 0.014, -0.448], [-6.212, 8.062, -0.448], [-3.106, 4.988, -0.448], [-3.106, 3.089, -0.448], [-6.212, 4.988, -0.448], [-3.106, 8.062, -0.448], [-1.553, 2.501, 0.448], [1.553, 5.576, 0.448], [1.553, 2.501, 0.448], [-7.765, 5.576, 0.448], [-4.659, 2.501, 0.448], [-1.553, 5.576, 0.448], [-4.659, 7.475, 0.448], [-4.659, 5.576, 0.448], [1.553, 4.988, 2.242], [1.553, 3.089, 2.242], [-7.765, 4.988, 2.242], [-4.659, 8.062, 2.242], [-1.553, 4.988, 2.242], [-1.553, 3.089, 2.242], [-4.659, 4.988, 2.242], [-4.659, 3.089, 2.242], [0.0, 2.501, 3.138], [0.0, 0.602, 3.138], [-6.212, 7.475, 3.138], [-6.212, 5.576, 3.138], [-3.106, 2.501, 3.138], [0.0, 5.576, 3.138], [-3.106, 7.475, 3.138], [-3.106, 5.576, 3.138], [0.0, 0.014, 4.931], [-6.212, 8.062, 4.931], [-6.212, 4.988, 4.931], [-3.106, 8.062, 4.931], [0.0, 4.988, 4.931], [0.0, 3.089, 4.931], [-3.106, 4.988, 4.931], [-3.106, 3.089, 4.931], [1.555, 2.501, 5.836], [-7.764, 5.576, 5.831], [-4.658, 7.476, 5.834], [-4.66, 5.577, 5.829], [-1.554, 2.494, 5.823], [1.554, 5.57, 5.828], [-4.66, 2.5, 5.825], [-1.554, 5.575, 5.821], [-1.567, 4.973, 7.61], [1.556, 4.98, 7.627], [-4.666, 4.99, 7.629], [-7.756, 4.998, 7.635], [-1.565, 3.074, 7.612], [-4.662, 3.087, 7.612], [-4.651, 8.069, 7.627], [1.554, 3.084, 7.64], [-0.018, 2.486, 8.51], [-0.012, 5.551, 8.497], [-3.12, 2.473, 8.502], [-6.196, 7.492, 8.537], [-3.097, 7.471, 8.521], [0.001, 0.6, 8.522], [-3.107, 5.568, 8.514], [-6.209, 5.597, 8.534], [-0.054, 4.94, 10.282], [-3.12, 4.933, 10.304], [-0.07, 3.053, 10.312], [-3.074, 8.117, 10.29], [-9.289, 5.045, 10.348], [-6.198, 5.024, 10.353], [-6.17, 8.135, 10.342], [-3.131, 3.05, 10.286], [1.539, 2.628, 11.153], [-4.622, 5.633, 11.148], [-1.584, 5.547, 11.148], [1.505, 5.472, 11.165], [-7.74, 5.724, 11.196], [-4.587, 7.529, 11.22], [-1.634, 2.415, 11.249], [-1.562, 7.472, 11.252], [1.454, 3.001, 13.094], [-4.543, 5.573, 13.208], [1.14, 5.124, 13.229], [-1.616, 5.35, 13.187], [-7.394, 5.771, 13.28], [-5.805, 8.381, 13.643], [-2.987, 8.155, 13.688], [-3.18, 2.913, 13.742], [-0.432, 2.578, 13.71], [-0.064, 0.494, 15.654], [1.489, 2.979, 15.68], [0.388, 6.175, 15.876], [-6.727, 4.704, 15.861], [-2.335, 6.708, 15.91], [-3.956, 4.249, 15.941], [-5.122, 7.195, 15.901], [-1.177, 3.776, 15.941], [-7.289, 6.366, 18.169], [-5.744, 8.848, 18.169], [0.92, 4.562, 18.143], [-1.773, 5.201, 18.287], [-4.558, 5.777, 18.24], [-0.615, 2.083, 18.171], [-3.317, 2.706, 18.262], [-3.01, 8.257, 18.233], [1.462, 2.921, 20.562], [-0.106, 0.486, 20.544], [0.326, 6.168, 20.604], [-2.399, 6.751, 20.586], [-5.162, 7.308, 20.536], [-1.198, 3.635, 20.607], [-3.924, 4.249, 20.609], [-6.707, 4.832, 20.575]]}}, {"contact_face": "(100)", "contact_strains_percent": [0.3, -6.0], "area_angstrom2": 61.8, "formula": "Al80N80Ta48", "electron_barrier_eV": 2.1, "hole_barrier_eV": 3.51, "interface_energy_J_per_m2": 2.42, "k_mesh": [4, 4, 1], "largest_force_eV_per_angstrom": 0.095, "relaxation_settled": true, "thickest_mixed_layer_angstrom": 0.0, "contact_atoms": 48, "contact_atoms_over_3.6_angstrom_from_the_semiconductors": 24, "structure_from_the_learned_potential": {"lattice_angstrom": [[6.212, 0.0, 0.0], [0.0, 9.947, 0.0], [0.002, 2.506, 41.407]], "species": ["Ta", "Ta", "Ta", "Ta", "Ta", "Ta", "Ta", "Ta", "Ta", "Ta", "Ta", "Ta", "N", "N", "Al", "Al", "Al", "Al", "N", "N", "N", "N", "N", "N", "Al", "Al", "Al", "Al", "N", "N", "Al", "Al", "Al", "Al", "N", "N", "N", "N", "Al", "Al", "N", "N", "Al", "Al", "N", "N", "N", "N", "Al", "Al", "Al", "Al", "Al", "N", "Al", "N", "Al", "N", "Al", "N", "Al", "N", "Al", "N", "Al", "N", "Al", "N", "Al", "N", "Al", "N", "Al", "N", "Al", "N", "Al", "N", "Al", "N", "Al", "N", "Al", "N", "Al", "N", "Al", "N", "Al", "N", "Al", "N", "Al", "N", "Al", "N", "Al", "N", "Al", "N", "Al", "N", "Al", "N", "Al", "N", "Al", "N", "Al", "N", "Al", "N", "Al", "N", "Al", "N", "Al", "N", "Al", "N", "Al", "N", "Al", "N", "Al", "N", "Al", "N", "Al", "N", "Al", "N", "Al", "Al", "Al", "Al", "N", "N", "N", "N", "Al", "Al", "N", "N", "Al", "Al", "N", "N", "N", "N", "Al", "Al", "Al", "Al", "N", "N", "Al", "Al", "Al", "Al", "N", "N", "N", "N", "N", "N", "Al", "Al", "Al", "Al", "N", "N", "Ta", "Ta", "Ta", "Ta", "Ta", "Ta", "Ta", "Ta", "Ta", "Ta", "Ta", "Ta", "Ta", "Ta", "Ta", "Ta", "Ta", "Ta", "Ta", "Ta", "Ta", "Ta", "Ta", "Ta", "Ta", "Ta", "Ta", "Ta", "Ta", "Ta", "Ta", "Ta", "Ta", "Ta", "Ta", "Ta"], "cartesian_positions_angstrom": [[3.106, 5.311, -16.611], [6.212, 5.311, -16.611], [3.108, 2.004, -16.331], [6.214, 2.004, -16.331], [3.108, 8.619, -16.313], [0.002, 8.619, -16.313], [1.552, 3.834, -14.696], [4.657, 3.834, -14.696], [4.656, 6.762, -14.67], [1.55, 6.762, -14.67], [4.657, 0.358, -14.491], [1.551, 0.358, -14.491], [3.108, 5.294, -14.341], [6.214, 5.294, -14.341], [3.108, 8.354, -13.088], [0.002, 8.354, -13.088], [3.108, 2.297, -13.021], [0.002, 2.297, -13.021], [3.105, 0.385, -12.931], [-0.001, 0.385, -12.931], [3.106, 3.022, -11.218], [0.0, 3.022, -11.218], [3.105, 8.112, -11.189], [-0.001, 8.112, -11.189], [3.105, 4.866, -11.144], [-0.001, 4.866, -11.144], [3.104, 9.988, -11.082], [-0.001, 9.988, -11.082], [4.658, 5.561, -10.426], [1.552, 5.561, -10.426], [1.552, 7.493, -10.364], [4.658, 7.493, -10.364], [1.553, 2.469, -10.279], [4.659, 2.469, -10.279], [4.657, 0.612, -10.246], [1.552, 0.612, -10.246], [1.552, 8.031, -8.55], [4.658, 8.031, -8.55], [4.658, 4.983, -8.5], [1.552, 4.983, -8.5], [1.552, 3.101, -8.528], [4.658, 3.101, -8.528], [4.658, 9.931, -8.462], [1.552, 9.931, -8.462], [3.105, 5.573, -7.655], [6.211, 5.573, -7.655], [-0.001, 0.594, -7.608], [3.105, 0.594, -7.608], [3.106, 7.472, -7.628], [6.211, 7.472, -7.628], [-0.0, 2.492, -7.606], [3.106, 2.492, -7.606], [3.106, 0.007, -5.803], [3.106, 8.054, -5.847], [3.106, 4.988, -5.816], [3.106, 3.094, -5.841], [6.212, 0.007, -5.803], [6.212, 8.054, -5.847], [6.212, 4.988, -5.816], [6.212, 3.094, -5.841], [1.553, 7.475, -4.931], [1.553, 5.576, -4.931], [1.553, 2.501, -4.931], [1.553, 0.602, -4.931], [4.659, 7.475, -4.931], [4.659, 5.576, -4.931], [4.659, 2.501, -4.931], [4.659, 0.602, -4.931], [4.659, 0.014, -3.138], [4.659, 8.062, -3.138], [4.659, 4.988, -3.138], [4.659, 3.089, -3.138], [1.553, 0.014, -3.138], [1.553, 8.062, -3.138], [1.553, 4.988, -3.138], [1.553, 3.089, -3.138], [3.106, 7.475, -2.242], [3.106, 5.576, -2.242], [3.106, 2.501, -2.242], [3.106, 0.602, -2.242], [6.212, 7.475, -2.242], [6.212, 5.576, -2.242], [6.212, 2.501, -2.242], [6.212, 0.602, -2.242], [6.212, 0.014, -0.448], [6.212, 8.062, -0.448], [6.212, 4.988, -0.448], [6.212, 3.089, -0.448], [3.106, 0.014, -0.448], [3.106, 8.062, -0.448], [3.106, 4.988, -0.448], [3.106, 3.089, -0.448], [4.659, 7.475, 0.448], [4.659, 5.576, 0.448], [4.659, 2.501, 0.448], [4.659, 0.602, 0.448], [1.553, 7.475, 0.448], [1.553, 5.576, 0.448], [1.553, 2.501, 0.448], [1.553, 0.602, 0.448], [1.553, 0.014, 2.242], [1.553, 8.062, 2.242], [1.553, 4.988, 2.242], [1.553, 3.089, 2.242], [4.659, 0.014, 2.242], [4.659, 8.062, 2.242], [4.659, 4.988, 2.242], [4.659, 3.089, 2.242], [6.212, 7.475, 3.138], [6.212, 5.576, 3.138], [6.212, 2.501, 3.138], [6.212, 0.602, 3.138], [3.106, 7.475, 3.138], [3.106, 5.576, 3.138], [3.106, 2.501, 3.138], [3.106, 0.602, 3.138], [3.106, 0.014, 4.931], [3.106, 8.062, 4.931], [3.106, 4.988, 4.931], [3.106, 3.089, 4.931], [6.212, 0.014, 4.931], [6.212, 8.062, 4.931], [6.212, 4.988, 4.931], [6.212, 3.089, 4.931], [1.553, 7.468, 5.803], [1.553, 5.568, 5.847], [1.553, 2.502, 5.816], [1.552, 0.608, 5.84], [4.659, 7.468, 5.803], [4.658, 5.568, 5.847], [4.659, 2.502, 5.816], [4.658, 0.608, 5.84], [4.66, 9.954, 7.605], [1.554, 9.954, 7.605], [1.554, 4.986, 7.629], [4.66, 4.986, 7.629], [1.554, 8.055, 7.608], [4.66, 8.055, 7.608], [1.554, 3.088, 7.655], [4.66, 3.088, 7.655], [0.001, 7.445, 8.461], [3.107, 7.445, 8.461], [3.106, 0.616, 8.525], [6.212, 0.616, 8.525], [3.107, 2.498, 8.501], [0.001, 2.498, 8.501], [3.106, 5.545, 8.551], [6.212, 5.545, 8.551], [3.107, 8.074, 10.244], [0.001, 8.074, 10.244], [3.107, 9.931, 10.276], [0.001, 9.931, 10.276], [0.002, 5.009, 10.366], [3.107, 5.009, 10.366], [3.108, 3.075, 10.424], [0.002, 3.075, 10.424], [1.554, 7.504, 11.08], [4.66, 7.504, 11.08], [4.661, 2.383, 11.148], [1.555, 2.383, 11.148], [4.66, 5.628, 11.192], [1.554, 5.628, 11.192], [4.659, 0.538, 11.213], [1.553, 0.538, 11.213], [1.555, 7.853, 12.929], [4.661, 7.853, 12.929], [4.66, 9.766, 13.017], [1.554, 9.766, 13.017], [4.664, 5.879, 13.091], [1.558, 5.879, 13.091], [1.551, 2.818, 14.345], [4.657, 2.818, 14.345], [6.21, 7.829, 14.493], [3.104, 7.829, 14.493], [6.211, 4.282, 14.667], [3.105, 4.282, 14.667], [3.102, 1.355, 14.692], [6.208, 1.355, 14.692], [1.555, 6.144, 16.314], [4.661, 6.144, 16.314], [1.554, 9.474, 16.335], [4.66, 9.474, 16.335], [1.553, 2.837, 16.614], [4.659, 2.837, 16.614], [3.108, 7.807, 18.041], [3.108, 4.547, 18.145], [3.108, 1.132, 18.148], [6.214, 7.807, 18.041], [6.214, 4.547, 18.145], [6.213, 1.132, 18.148], [1.556, 9.457, 19.835], [1.557, 6.169, 19.832], [1.556, 2.841, 19.857], [4.662, 9.457, 19.835], [4.663, 6.169, 19.832], [4.662, 2.841, 19.856], [6.216, 1.199, 21.576], [6.216, 7.816, 21.551], [6.216, 4.485, 21.573], [3.11, 1.199, 21.576], [3.11, 7.816, 21.551], [3.11, 4.485, 21.573], [4.663, 2.84, 23.367], [4.664, 9.526, 23.263], [4.663, 6.113, 23.261], [1.557, 2.84, 23.367], [1.558, 9.526, 23.263], [1.557, 6.113, 23.261]]}, "structure_relaxed_in_r2scan": {"lattice_angstrom": [[6.212, 0.0, 0.0], [0.0, 9.947, 0.0], [0.002, 2.417, 41.393]], "species": ["Ta", "Ta", "Ta", "Ta", "Ta", "Ta", "Ta", "Ta", "Ta", "Ta", "Ta", "Ta", "N", "N", "Al", "Al", "Al", "Al", "N", "N", "N", "N", "N", "N", "Al", "Al", "Al", "Al", "N", "N", "Al", "Al", "Al", "Al", "N", "N", "N", "N", "Al", "Al", "N", "N", "Al", "Al", "N", "N", "N", "N", "Al", "Al", "Al", "Al", "Al", "N", "Al", "N", "Al", "N", "Al", "N", "Al", "N", "Al", "N", "Al", "N", "Al", "N", "Al", "N", "Al", "N", "Al", "N", "Al", "N", "Al", "N", "Al", "N", "Al", "N", "Al", "N", "Al", "N", "Al", "N", "Al", "N", "Al", "N", "Al", "N", "Al", "N", "Al", "N", "Al", "N", "Al", "N", "Al", "N", "Al", "N", "Al", "N", "Al", "N", "Al", "N", "Al", "N", "Al", "N", "Al", "N", "Al", "N", "Al", "N", "Al", "N", "Al", "N", "Al", "N", "Al", "N", "Al", "N", "Al", "Al", "Al", "Al", "N", "N", "N", "N", "Al", "Al", "N", "N", "Al", "Al", "N", "N", "N", "N", "Al", "Al", "Al", "Al", "N", "N", "Al", "Al", "Al", "Al", "N", "N", "N", "N", "N", "N", "Al", "Al", "Al", "Al", "N", "N", "Ta", "Ta", "Ta", "Ta", "Ta", "Ta", "Ta", "Ta", "Ta", "Ta", "Ta", "Ta", "Ta", "Ta", "Ta", "Ta", "Ta", "Ta", "Ta", "Ta", "Ta", "Ta", "Ta", "Ta", "Ta", "Ta", "Ta", "Ta", "Ta", "Ta", "Ta", "Ta", "Ta", "Ta", "Ta", "Ta"], "cartesian_positions_angstrom": [[3.106, 5.467, -16.701], [6.212, 5.467, -16.701], [3.106, 2.202, -16.263], [6.212, 2.202, -16.263], [3.106, 8.8, -16.317], [0.0, 8.8, -16.317], [1.552, 4.052, -14.634], [4.658, 4.052, -14.634], [4.659, 6.942, -14.752], [1.553, 6.942, -14.752], [4.659, 0.521, -14.513], [1.553, 0.521, -14.513], [3.106, 5.524, -14.457], [6.212, 5.524, -14.457], [3.106, 8.48, -13.119], [0.0, 8.48, -13.119], [3.106, 2.428, -13.006], [-0.0, 2.428, -13.006], [3.106, 0.494, -12.905], [0.0, 0.494, -12.905], [3.106, 3.004, -11.148], [-0.0, 3.004, -11.148], [3.106, 8.161, -11.206], [-0.0, 8.161, -11.206], [3.106, 4.859, -11.279], [-0.0, 4.859, -11.279], [3.106, 10.04, -11.076], [-0.0, 10.04, -11.076], [4.659, 5.561, -10.434], [1.553, 5.561, -10.434], [1.553, 7.496, -10.414], [4.659, 7.496, -10.414], [1.553, 2.485, -10.254], [4.659, 2.485, -10.254], [4.659, 0.628, -10.211], [1.553, 0.628, -10.211], [1.553, 8.033, -8.552], [4.659, 8.033, -8.552], [4.659, 5.0, -8.56], [1.553, 5.0, -8.56], [1.553, 3.111, -8.488], [4.659, 3.111, -8.488], [4.659, 9.932, -8.47], [1.553, 9.932, -8.47], [3.106, 5.575, -7.656], [6.212, 5.575, -7.656], [-0.0, 0.598, -7.592], [3.106, 0.598, -7.592], [3.106, 7.469, -7.649], [6.212, 7.469, -7.649], [-0.0, 2.504, -7.606], [3.106, 2.504, -7.606], [3.106, 0.006, -5.816], [3.106, 8.054, -5.838], [3.106, 4.992, -5.843], [3.106, 3.094, -5.819], [6.212, 0.006, -5.816], [6.212, 8.054, -5.838], [6.212, 4.992, -5.843], [6.212, 3.094, -5.819], [1.553, 7.475, -4.931], [1.553, 5.576, -4.931], [1.553, 2.501, -4.931], [1.553, 0.602, -4.931], [4.659, 7.475, -4.931], [4.659, 5.576, -4.931], [4.659, 2.501, -4.931], [4.659, 0.602, -4.931], [4.659, 0.014, -3.138], [4.659, 8.062, -3.138], [4.659, 4.988, -3.138], [4.659, 3.089, -3.138], [1.553, 0.014, -3.138], [1.553, 8.062, -3.138], [1.553, 4.988, -3.138], [1.553, 3.089, -3.138], [3.106, 7.475, -2.242], [3.106, 5.576, -2.242], [3.106, 2.501, -2.242], [3.106, 0.602, -2.242], [6.212, 7.475, -2.242], [6.212, 5.576, -2.242], [6.212, 2.501, -2.242], [6.212, 0.602, -2.242], [6.212, 0.014, -0.448], [6.212, 8.062, -0.448], [6.212, 4.988, -0.448], [6.212, 3.089, -0.448], [3.106, 0.014, -0.448], [3.106, 8.062, -0.448], [3.106, 4.988, -0.448], [3.106, 3.089, -0.448], [4.659, 7.475, 0.448], [4.659, 5.576, 0.448], [4.659, 2.501, 0.448], [4.659, 0.602, 0.448], [1.553, 7.475, 0.448], [1.553, 5.576, 0.448], [1.553, 2.501, 0.448], [1.553, 0.602, 0.448], [1.553, 0.014, 2.242], [1.553, 8.062, 2.242], [1.553, 4.988, 2.242], [1.553, 3.089, 2.242], [4.659, 0.014, 2.242], [4.659, 8.062, 2.242], [4.659, 4.988, 2.242], [4.659, 3.089, 2.242], [6.212, 7.475, 3.138], [6.212, 5.576, 3.138], [6.212, 2.501, 3.138], [6.212, 0.602, 3.138], [3.106, 7.475, 3.138], [3.106, 5.576, 3.138], [3.106, 2.501, 3.138], [3.106, 0.602, 3.138], [3.106, 0.014, 4.931], [3.106, 8.062, 4.931], [3.106, 4.988, 4.931], [3.106, 3.089, 4.931], [6.212, 0.014, 4.931], [6.212, 8.062, 4.931], [6.212, 4.988, 4.931], [6.212, 3.089, 4.931], [1.553, 7.465, 5.815], [1.553, 5.566, 5.838], [1.553, 2.503, 5.841], [1.553, 0.606, 5.821], [4.659, 7.465, 5.815], [4.659, 5.566, 5.838], [4.659, 2.503, 5.841], [4.659, 0.606, 5.821], [4.659, 9.958, 7.607], [1.553, 9.959, 7.607], [1.553, 4.977, 7.648], [4.659, 4.977, 7.648], [1.553, 8.052, 7.593], [4.659, 8.052, 7.593], [1.553, 3.082, 7.656], [4.659, 3.082, 7.656], [0.0, 7.439, 8.47], [3.106, 7.439, 8.47], [3.106, 0.617, 8.49], [6.212, 0.617, 8.49], [3.106, 2.505, 8.557], [-0.0, 2.505, 8.557], [3.106, 5.54, 8.55], [6.212, 5.54, 8.55], [3.106, 8.078, 10.214], [0.0, 8.078, 10.214], [3.106, 9.935, 10.257], [-0.0, 9.935, 10.257], [0.0, 4.998, 10.41], [3.106, 4.998, 10.41], [3.106, 3.063, 10.431], [-0.0, 3.063, 10.431], [1.553, 7.537, 11.077], [4.659, 7.537, 11.077], [4.659, 2.362, 11.273], [1.553, 2.362, 11.273], [4.659, 5.658, 11.201], [1.553, 5.658, 11.201], [4.659, 0.507, 11.153], [1.553, 0.507, 11.153], [1.553, 7.929, 12.906], [4.659, 7.929, 12.906], [4.659, 9.861, 13.01], [1.553, 9.861, 13.01], [4.659, 5.965, 13.117], [1.553, 5.965, 13.117], [1.553, 2.993, 14.448], [4.659, 2.993, 14.448], [6.212, 7.948, 14.515], [3.106, 7.947, 14.515], [6.212, 4.415, 14.743], [3.106, 4.415, 14.743], [3.106, 1.525, 14.643], [6.211, 1.525, 14.643], [1.553, 6.267, 16.313], [4.659, 6.267, 16.313], [1.553, 9.618, 16.267], [4.659, 9.618, 16.267], [1.553, 2.937, 16.698], [4.659, 2.937, 16.698], [3.106, 7.932, 17.983], [3.106, 4.684, 18.169], [3.106, 1.199, 18.169], [6.212, 7.932, 17.983], [6.212, 4.684, 18.169], [6.212, 1.199, 18.169], [1.554, 9.546, 19.83], [1.554, 6.284, 19.826], [1.554, 2.939, 19.858], [4.66, 9.546, 19.83], [4.66, 6.284, 19.826], [4.66, 2.939, 19.858], [6.213, 1.306, 21.564], [6.213, 7.905, 21.534], [6.213, 4.568, 21.562], [3.107, 1.306, 21.564], [3.107, 7.905, 21.534], [3.107, 4.568, 21.562], [4.661, 2.944, 23.409], [4.66, 9.642, 23.221], [4.66, 6.156, 23.223], [1.555, 2.944, 23.409], [1.555, 9.642, 23.221], [1.554, 6.156, 23.223]]}}, {"contact_face": "(110)", "contact_strains_percent": [6.4, -6.0], "area_angstrom2": 46.3, "formula": "Al54N54Ta36", "electron_barrier_eV": 2.6, "hole_barrier_eV": 3.01, "interface_energy_J_per_m2": 2.0, "k_mesh": [6, 4, 1], "largest_force_eV_per_angstrom": 0.08, "relaxation_settled": true, "thickest_mixed_layer_angstrom": 0.0, "contact_atoms": 36, "contact_atoms_over_3.6_angstrom_from_the_semiconductors": 24, "structure_from_the_learned_potential": {"lattice_angstrom": [[3.106, 4.974, 0.0], [-6.212, 4.974, 0.0], [2.057, 0.827, 38.851]], "species": ["Ta", "Ta", "Ta", "Ta", "Ta", "Ta", "Ta", "Ta", "Ta", "Ta", "Ta", "Ta", "Al", "Al", "Al", "N", "N", "N", "N", "N", "N", "Al", "Al", "Al", "N", "Al", "N", "Al", "N", "Al", "N", "N", "N", "Al", "Al", "Al", "Al", "N", "Al", "N", "Al", "N", "Al", "N", "Al", "N", "Al", "N", "Al", "N", "Al", "N", "Al", "N", "Al", "N", "Al", "N", "Al", "N", "Al", "N", "Al", "N", "Al", "N", "Al", "N", "Al", "N", "Al", "N", "Al", "N", "Al", "N", "Al", "N", "Al", "N", "Al", "N", "Al", "N", "Al", "N", "Al", "N", "Al", "N", "Al", "N", "Al", "N", "Al", "N", "Al", "Al", "Al", "N", "N", "N", "Al", "N", "N", "Al", "Al", "N", "Al", "Al", "Al", "N", "N", "N", "N", "N", "N", "Al", "Al", "Al", "Ta", "Ta", "Ta", "Ta", "Ta", "Ta", "Ta", "Ta", "Ta", "Ta", "Ta", "Ta", "Ta", "Ta", "Ta", "Ta", "Ta", "Ta", "Ta", "Ta", "Ta", "Ta", "Ta", "Ta"], "cartesian_positions_angstrom": [[0.486, 1.422, -15.961], [-0.481, 4.541, -15.949], [-2.13, 2.074, -15.914], [-3.102, 5.468, -15.916], [2.136, 3.89, -15.901], [-1.553, 7.956, -15.837], [-4.789, 5.263, -13.735], [1.547, 5.487, -13.73], [-1.421, 5.697, -13.721], [0.013, 2.968, -13.242], [-2.958, 3.13, -13.219], [-3.249, 7.796, -13.197], [0.002, 5.011, -11.237], [-3.125, 9.955, -11.229], [-3.104, 5.084, -11.217], [-0.001, 3.102, -11.19], [-3.086, 3.17, -11.182], [-3.119, 8.037, -11.167], [-1.532, 5.612, -10.324], [1.547, 5.582, -10.324], [-4.684, 5.57, -10.317], [-1.532, 7.498, -10.315], [-1.553, 2.502, -10.314], [-4.68, 7.456, -10.297], [-1.552, 3.087, -8.534], [-1.549, 4.985, -8.509], [-1.551, 8.059, -8.528], [1.55, 4.977, -8.503], [1.548, 3.082, -8.526], [-4.663, 4.975, -8.498], [-3.106, 5.573, -7.633], [-0.005, 0.598, -7.627], [0.0, 5.575, -7.628], [-3.105, 7.47, -7.618], [0.002, 7.473, -7.617], [-0.004, 2.497, -7.613], [-3.105, 4.988, -5.821], [-3.105, 3.089, -5.837], [-0.0, 0.012, -5.819], [-3.106, 8.061, -5.837], [0.0, 4.988, -5.82], [-0.001, 3.089, -5.835], [-1.553, 7.475, -4.931], [-1.553, 5.576, -4.931], [1.553, 2.501, -4.931], [-4.659, 5.576, -4.931], [-1.553, 2.501, -4.931], [1.553, 5.576, -4.931], [-1.553, 4.988, -3.138], [-1.553, 3.089, -3.138], [-4.659, 4.988, -3.138], [-1.553, 8.062, -3.138], [1.553, 4.988, -3.138], [1.553, 3.089, -3.138], [-3.106, 2.501, -2.242], [0.0, 5.576, -2.242], [-3.106, 7.475, -2.242], [-3.106, 5.576, -2.242], [0.0, 2.501, -2.242], [0.0, 0.602, -2.242], [0.0, 4.988, -0.448], [0.0, 3.089, -0.448], [-3.106, 4.988, -0.448], [-3.106, 3.089, -0.448], [0.0, 0.014, -0.448], [-3.106, 8.062, -0.448], [-1.553, 2.501, 0.448], [1.553, 5.576, 0.448], [-1.553, 7.475, 0.448], [-1.553, 5.576, 0.448], [1.553, 2.501, 0.448], [-4.659, 5.576, 0.448], [1.553, 4.988, 2.242], [1.553, 3.089, 2.242], [-1.553, 4.988, 2.242], [-1.553, 3.089, 2.242], [-4.659, 4.988, 2.242], [-1.553, 8.062, 2.242], [0.0, 2.501, 3.138], [0.0, 0.602, 3.138], [-3.106, 2.501, 3.138], [0.0, 5.576, 3.138], [-3.106, 7.475, 3.138], [-3.106, 5.576, 3.138], [0.0, 0.014, 4.931], [-3.106, 8.062, 4.931], [0.0, 4.988, 4.931], [0.0, 3.089, 4.931], [-3.106, 4.988, 4.931], [-3.106, 3.089, 4.931], [1.553, 2.5, 5.819], [-4.659, 5.575, 5.837], [-1.553, 2.502, 5.82], [1.552, 5.577, 5.835], [-1.552, 7.475, 5.821], [-1.553, 5.577, 5.837], [1.551, 4.985, 7.614], [-1.55, 4.988, 7.617], [-4.657, 4.986, 7.618], [-1.55, 3.09, 7.627], [1.55, 3.087, 7.627], [-1.551, 8.062, 7.632], [-3.108, 7.465, 8.498], [-0.004, 0.597, 8.526], [-3.102, 5.575, 8.528], [-0.001, 2.493, 8.502], [0.006, 7.474, 8.508], [0.003, 5.576, 8.535], [-3.125, 9.945, 10.298], [0.002, 4.991, 10.316], [-3.082, 5.013, 10.315], [-3.127, 8.059, 10.316], [-0.004, 3.098, 10.322], [-3.083, 3.128, 10.322], [-4.67, 5.555, 11.168], [-1.532, 5.659, 11.184], [1.554, 5.592, 11.191], [-1.547, 7.576, 11.218], [-4.675, 7.474, 11.228], [-1.549, 2.53, 11.236], [-4.801, 5.312, 13.195], [-1.403, 5.614, 13.219], [1.566, 5.457, 13.242], [-2.973, 3.211, 13.73], [-0.006, 3.002, 13.732], [-3.236, 7.75, 13.737], [-3.109, 5.47, 15.84], [0.577, 1.402, 15.902], [-1.549, 7.954, 15.918], [-0.585, 4.561, 15.922], [-2.039, 2.051, 15.96], [2.033, 3.91, 15.96], [-5.17, 4.668, 18.239], [-3.61, 7.14, 18.244], [-0.01, 2.978, 18.266], [-2.613, 3.788, 18.256], [1.546, 5.465, 18.278], [-1.05, 6.262, 18.253], [0.513, 1.32, 20.587], [2.063, 3.808, 20.578], [-0.541, 4.603, 20.615], [-3.098, 5.483, 20.598], [-2.1, 2.128, 20.611], [-1.554, 7.983, 20.603]]}, "structure_relaxed_in_r2scan": {"lattice_angstrom": [[3.106, 4.974, 0.0], [-6.212, 4.974, 0.0], [2.099, 0.831, 38.869]], "species": ["Ta", "Ta", "Ta", "Ta", "Ta", "Ta", "Ta", "Ta", "Ta", "Ta", "Ta", "Ta", "Al", "Al", "Al", "N", "N", "N", "N", "N", "N", "Al", "Al", "Al", "N", "Al", "N", "Al", "N", "Al", "N", "N", "N", "Al", "Al", "Al", "Al", "N", "Al", "N", "Al", "N", "Al", "N", "Al", "N", "Al", "N", "Al", "N", "Al", "N", "Al", "N", "Al", "N", "Al", "N", "Al", "N", "Al", "N", "Al", "N", "Al", "N", "Al", "N", "Al", "N", "Al", "N", "Al", "N", "Al", "N", "Al", "N", "Al", "N", "Al", "N", "Al", "N", "Al", "N", "Al", "N", "Al", "N", "Al", "N", "Al", "N", "Al", "N", "Al", "Al", "Al", "N", "N", "N", "Al", "N", "N", "Al", "Al", "N", "Al", "Al", "Al", "N", "N", "N", "N", "N", "N", "Al", "Al", "Al", "Ta", "Ta", "Ta", "Ta", "Ta", "Ta", "Ta", "Ta", "Ta", "Ta", "Ta", "Ta", "Ta", "Ta", "Ta", "Ta", "Ta", "Ta", "Ta", "Ta", "Ta", "Ta", "Ta", "Ta"], "cartesian_positions_angstrom": [[0.496, 1.5, -15.962], [-0.475, 4.531, -15.935], [-2.128, 2.092, -15.888], [-3.108, 5.478, -15.911], [2.146, 3.932, -15.894], [-1.555, 7.966, -15.772], [-4.751, 5.324, -13.734], [1.56, 5.519, -13.72], [-1.461, 5.709, -13.73], [0.019, 2.978, -13.227], [-2.955, 3.12, -13.194], [-3.261, 7.84, -13.182], [-0.0, 5.036, -11.25], [-3.117, 9.982, -11.245], [-3.103, 5.098, -11.246], [-0.0, 3.117, -11.178], [-3.094, 3.159, -11.165], [-3.115, 8.059, -11.152], [-1.538, 5.622, -10.306], [1.551, 5.595, -10.31], [-4.676, 5.582, -10.298], [-1.537, 7.499, -10.317], [-1.55, 2.504, -10.326], [-4.677, 7.462, -10.309], [-1.551, 3.093, -8.524], [-1.55, 4.991, -8.526], [-1.551, 8.065, -8.512], [1.552, 4.984, -8.522], [1.55, 3.088, -8.516], [-4.661, 4.982, -8.513], [-3.104, 5.576, -7.625], [-0.004, 0.602, -7.621], [0.002, 5.577, -7.623], [-3.106, 7.474, -7.625], [0.003, 7.476, -7.625], [-0.003, 2.501, -7.623], [-3.105, 4.988, -5.831], [-3.105, 3.089, -5.827], [-0.001, 0.014, -5.829], [-3.106, 8.062, -5.827], [-0.0, 4.988, -5.831], [-0.0, 3.089, -5.827], [-1.553, 7.475, -4.931], [-1.553, 5.576, -4.931], [1.553, 2.501, -4.931], [-4.659, 5.576, -4.931], [-1.553, 2.501, -4.931], [1.553, 5.576, -4.931], [-1.553, 4.988, -3.138], [-1.553, 3.089, -3.138], [-4.659, 4.988, -3.138], [-1.553, 8.062, -3.138], [1.553, 4.988, -3.138], [1.553, 3.089, -3.138], [-3.106, 2.501, -2.242], [0.0, 5.576, -2.242], [-3.106, 7.475, -2.242], [-3.106, 5.576, -2.242], [0.0, 2.501, -2.242], [0.0, 0.602, -2.242], [0.0, 4.988, -0.448], [0.0, 3.089, -0.448], [-3.106, 4.988, -0.448], [-3.106, 3.089, -0.448], [0.0, 0.014, -0.448], [-3.106, 8.062, -0.448], [-1.553, 2.501, 0.448], [1.553, 5.576, 0.448], [-1.553, 7.475, 0.448], [-1.553, 5.576, 0.448], [1.553, 2.501, 0.448], [-4.659, 5.576, 0.448], [1.553, 4.988, 2.242], [1.553, 3.089, 2.242], [-1.553, 4.988, 2.242], [-1.553, 3.089, 2.242], [-4.659, 4.988, 2.242], [-1.553, 8.062, 2.242], [0.0, 2.501, 3.138], [0.0, 0.602, 3.138], [-3.106, 2.501, 3.138], [0.0, 5.576, 3.138], [-3.106, 7.475, 3.138], [-3.106, 5.576, 3.138], [0.0, 0.014, 4.931], [-3.106, 8.062, 4.931], [0.0, 4.988, 4.931], [0.0, 3.089, 4.931], [-3.106, 4.988, 4.931], [-3.106, 3.089, 4.931], [1.552, 2.5, 5.829], [-4.659, 5.574, 5.828], [-1.553, 2.501, 5.83], [1.552, 5.575, 5.828], [-1.553, 7.474, 5.831], [-1.552, 5.575, 5.828], [1.548, 4.985, 7.623], [-1.551, 4.987, 7.625], [-4.659, 4.986, 7.625], [-1.552, 3.087, 7.622], [1.548, 3.086, 7.622], [-1.553, 8.06, 7.625], [-3.109, 7.466, 8.514], [-0.005, 0.598, 8.516], [-3.104, 5.576, 8.512], [-0.003, 2.495, 8.522], [0.001, 7.475, 8.524], [-0.0, 5.577, 8.525], [-3.128, 9.943, 10.308], [-0.002, 4.987, 10.328], [-3.09, 5.008, 10.317], [-3.125, 8.064, 10.301], [-0.006, 3.104, 10.311], [-3.094, 3.131, 10.304], [-4.67, 5.568, 11.148], [-1.544, 5.64, 11.171], [1.549, 5.598, 11.177], [-1.55, 7.578, 11.248], [-4.674, 7.492, 11.245], [-1.558, 2.544, 11.248], [-4.813, 5.349, 13.172], [-1.398, 5.605, 13.208], [1.562, 5.468, 13.227], [-3.018, 3.215, 13.73], [-0.006, 3.02, 13.717], [-3.197, 7.804, 13.732], [-3.109, 5.497, 15.777], [0.57, 1.419, 15.878], [-1.555, 7.972, 15.913], [-0.599, 4.543, 15.901], [-2.058, 2.012, 15.937], [2.031, 3.96, 15.956], [-5.146, 4.77, 18.209], [-3.586, 7.22, 18.211], [0.002, 2.972, 18.249], [-2.634, 3.744, 18.236], [1.545, 5.457, 18.276], [-1.063, 6.218, 18.235], [0.552, 1.376, 20.615], [2.096, 3.859, 20.59], [-0.522, 4.544, 20.661], [-3.041, 5.544, 20.635], [-2.091, 2.073, 20.664], [-1.504, 8.062, 20.641]]}}], "run_times": ["structure search with the learned potential PET-MAD, 5 runs (96 to 208 atoms): 454 to 791 s each on 16 vCPUs (AMD EPYC).", "r²SCAN relaxation in our DFT code, 4 runs (96 to 208 atoms): 140 to 224 s each on 16 vCPUs (AMD EPYC).", "r²SCAN single point in our DFT code (96 atoms): 487 s on 16 vCPUs (AMD EPYC).", "r²SCAN single point in our DFT code, 3 runs (144 to 208 atoms): 121 to 176 s each on 16 vCPUs (AMD EPYC)."]}